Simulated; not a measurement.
{"formula": "CaB3O4(OH)3", "space_group": "P2_1/c", "property": "infrared spectrum", "method": {"name": "r²SCAN, from the harmonic vibrations at Γ and the Born charges", "program": "dft", "known_error": "In our tests of r²SCAN on 200 measured infrared and Raman lines of 41 crystals, half of the frequencies were within 1.6% and nine in ten within 7%, soft ones worst, but no intensity was compared with a measurement."}, "notes": ["By symmetry, the optical modes are 42Ag + 42Bg, seen in Raman spectra alone; and 41Au + 40Bu, seen in infrared spectra alone.", "Only a few kinds of bond are examined in naming a mode's motion, so it may also stretch others.", "The lines are at their harmonic, transverse frequencies. Stability away from Γ wasn't calculated. Intensities are areas, averaged over directions and for a mole of the formula as it's written. A relative one has the largest as 100, and is null where symmetry forbids the line. Brackets give the direction of the field that is absorbed. Only the main shares of the kinetic energy are given.", "Harmonic stretches of bonds to H lie several per cent above the real ones.", "The remaining notes are on the crystal's structure and ground state.", "The gap in r²SCAN is typically 20 to 30% too narrow, by our tests."], "caution": "Some of these results are doubtful; see the notes after them.", "values": {"infrared_active_lines": 81, "strongest_line_cm-1": 3261, "its_intensity_km_per_mol": 1456, "total_intensity_km_per_mol": 13378, "highest_polar_longitudinal_frequency_cm-1": 3709, "lines": [{"frequency_cm-1": 97, "symmetry": "Ag", "relative_intensity": null, "raman_active": true, "kinetic_energy": "O 76%, B 20%"}, {"frequency_cm-1": 109, "symmetry": "Au (∥ b)", "relative_intensity": 0, "raman_active": false, "kinetic_energy": "O 56%, Ca 33%"}, {"frequency_cm-1": 112, "symmetry": "Bg", "relative_intensity": null, "raman_active": true, "kinetic_energy": "O 53%, Ca 38%"}, {"frequency_cm-1": 118, "symmetry": "Ag", "relative_intensity": null, "raman_active": true, "kinetic_energy": "Ca 63%, O 32%"}, {"frequency_cm-1": 123, "symmetry": "Au (∥ b)", "relative_intensity": 2, "raman_active": false, "kinetic_energy": "O 67%, Ca 21%"}, {"frequency_cm-1": 134, "symmetry": "Bu (⊥ b)", "relative_intensity": 2, "raman_active": false, "kinetic_energy": "O 71%, Ca 22%"}, {"frequency_cm-1": 135, "symmetry": "Bg", "relative_intensity": null, "raman_active": true, "kinetic_energy": "O 76%, B 18%"}, {"frequency_cm-1": 141, "symmetry": "Ag", "relative_intensity": null, "raman_active": true, "kinetic_energy": "O 54%, Ca 35%"}, {"frequency_cm-1": 146, "symmetry": "Bu (⊥ b)", "relative_intensity": 1, "raman_active": false, "kinetic_energy": "Ca 75%, O 22%"}, {"frequency_cm-1": 153, "symmetry": "Bg", "relative_intensity": null, "raman_active": true, "kinetic_energy": "O 60%, Ca 31%"}, {"frequency_cm-1": 158, "symmetry": "Au (∥ b)", "relative_intensity": 0, "raman_active": false, "kinetic_energy": "O 79%"}, {"frequency_cm-1": 164, "symmetry": "Bg", "relative_intensity": null, "raman_active": true, "kinetic_energy": "O 79%"}, {"frequency_cm-1": 165, "symmetry": "Bu (⊥ b)", "relative_intensity": 1, "raman_active": false, "kinetic_energy": "O 82%"}, {"frequency_cm-1": 171, "symmetry": "Au (∥ b)", "relative_intensity": 2, "raman_active": false, "kinetic_energy": "O 56%, Ca 31%"}, {"frequency_cm-1": 172, "symmetry": "Ag", "relative_intensity": null, "raman_active": true, "kinetic_energy": "O 56%, Ca 34%"}, {"frequency_cm-1": 181, "symmetry": "Ag", "relative_intensity": null, "raman_active": true, "kinetic_energy": "O 73%"}, {"frequency_cm-1": 193, "symmetry": "Bg", "relative_intensity": null, "raman_active": true, "kinetic_energy": "O 79%"}, {"frequency_cm-1": 196, "symmetry": "Bg", "relative_intensity": null, "raman_active": true, "kinetic_energy": "O 61%, Ca 27%"}, {"frequency_cm-1": 197, "symmetry": "Au (∥ b)", "relative_intensity": 0, "raman_active": false, "kinetic_energy": "O 76%"}, {"frequency_cm-1": 199, "symmetry": "Ag", "relative_intensity": null, "raman_active": true, "kinetic_energy": "O 55%, Ca 40%"}, {"frequency_cm-1": 200, "symmetry": "Au (∥ b)", "relative_intensity": 2, "raman_active": false, "kinetic_energy": "O 57%, Ca 38%"}, {"frequency_cm-1": 201, "symmetry": "Ag", "relative_intensity": null, "raman_active": true, "kinetic_energy": "O 82%"}, {"frequency_cm-1": 206, "symmetry": "Bu (⊥ b)", "relative_intensity": 0, "raman_active": false, "kinetic_energy": "O 89%"}, {"frequency_cm-1": 223, "symmetry": "Ag", "relative_intensity": null, "raman_active": true, "kinetic_energy": "O 58%, Ca 36%"}, {"frequency_cm-1": 225, "symmetry": "Bg", "relative_intensity": null, "raman_active": true, "kinetic_energy": "O 54%, Ca 38%"}, {"frequency_cm-1": 226, "symmetry": "Au (∥ b)", "relative_intensity": 2, "raman_active": false, "kinetic_energy": "O 70%, Ca 22%", "motion": "shifts OH groups"}, {"frequency_cm-1": 226, "symmetry": "Bu (⊥ b)", "relative_intensity": 2, "raman_active": false, "kinetic_energy": "O 86%"}, {"frequency_cm-1": 235, "symmetry": "Bg", "relative_intensity": null, "raman_active": true, "kinetic_energy": "Ca 69%, O 28%"}, {"frequency_cm-1": 242, "symmetry": "Bu (⊥ b)", "relative_intensity": 12, "raman_active": false, "kinetic_energy": "Ca 59%, O 34%"}, {"frequency_cm-1": 242, "symmetry": "Au (∥ b)", "relative_intensity": 2, "raman_active": false, "kinetic_energy": "O 63%, Ca 24%"}, {"frequency_cm-1": 250, "symmetry": "Ag", "relative_intensity": null, "raman_active": true, "kinetic_energy": "O 65%, Ca 25%", "motion": "shifts OH groups"}, {"frequency_cm-1": 251, "symmetry": "Bg", "relative_intensity": null, "raman_active": true, "kinetic_energy": "O 66%, Ca 25%"}, {"frequency_cm-1": 266, "symmetry": "Bu (⊥ b)", "relative_intensity": 6, "raman_active": false, "kinetic_energy": "Ca 50%, O 44%"}, {"frequency_cm-1": 266, "symmetry": "Au (∥ b)", "relative_intensity": 3, "raman_active": false, "kinetic_energy": "Ca 71%, O 24%"}, {"frequency_cm-1": 269, "symmetry": "Bg", "relative_intensity": null, "raman_active": true, "kinetic_energy": "O 62%, Ca 25%"}, {"frequency_cm-1": 270, "symmetry": "Ag", "relative_intensity": null, "raman_active": true, "kinetic_energy": "O 58%, Ca 29%"}, {"frequency_cm-1": 296, "symmetry": "Au (∥ b)", "relative_intensity": 2, "raman_active": false, "kinetic_energy": "O 82%"}, {"frequency_cm-1": 307, "symmetry": "Bu (⊥ b)", "relative_intensity": 5, "raman_active": false, "kinetic_energy": "O 70%"}, {"frequency_cm-1": 331, "symmetry": "Ag", "relative_intensity": null, "raman_active": true, "kinetic_energy": "O 80%"}, {"frequency_cm-1": 336, "symmetry": "Bu (⊥ b)", "relative_intensity": 0, "raman_active": false, "kinetic_energy": "O 82%", "motion": "shifts OH groups"}, {"frequency_cm-1": 348, "symmetry": "Bg", "relative_intensity": null, "raman_active": true, "kinetic_energy": "O 84%"}, {"frequency_cm-1": 355, "symmetry": "Ag", "relative_intensity": null, "raman_active": true, "kinetic_energy": "O 86%", "motion": "shifts OH groups"}, {"frequency_cm-1": 368, "symmetry": "Bg", "relative_intensity": null, "raman_active": true, "kinetic_energy": "O 83%", "motion": "shifts OH groups"}, {"frequency_cm-1": 368, "symmetry": "Bu (⊥ b)", "relative_intensity": 3, "raman_active": false, "kinetic_energy": "O 83%", "motion": "shifts OH groups"}, {"frequency_cm-1": 374, "symmetry": "Au (∥ b)", "relative_intensity": 0, "raman_active": false, "kinetic_energy": "O 87%"}, {"frequency_cm-1": 377, "symmetry": "Bu (⊥ b)", "relative_intensity": 2, "raman_active": false, "kinetic_energy": "O 87%", "motion": "shifts OH groups"}, {"frequency_cm-1": 384, "symmetry": "Bg", "relative_intensity": null, "raman_active": true, "kinetic_energy": "O 88%", "motion": "shifts OH groups"}, {"frequency_cm-1": 387, "symmetry": "Au (∥ b)", "relative_intensity": 0, "raman_active": false, "kinetic_energy": "O 89%", "motion": "shifts OH groups"}, {"frequency_cm-1": 387, "symmetry": "Bu (⊥ b)", "relative_intensity": 0, "raman_active": false, "kinetic_energy": "O 83%"}, {"frequency_cm-1": 390, "symmetry": "Ag", "relative_intensity": null, "raman_active": true, "kinetic_energy": "O 87%", "motion": "shifts OH groups"}, {"frequency_cm-1": 401, "symmetry": "Bg", "relative_intensity": null, "raman_active": true, "kinetic_energy": "O 82%", "motion": "shifts OH groups"}, {"frequency_cm-1": 402, "symmetry": "Ag", "relative_intensity": null, "raman_active": true, "kinetic_energy": "O 89%", "motion": "shifts OH groups"}, {"frequency_cm-1": 414, "symmetry": "Bu (⊥ b)", "relative_intensity": 0, "raman_active": false, "kinetic_energy": "O 86%", "motion": "shifts OH groups"}, {"frequency_cm-1": 422, "symmetry": "Ag", "relative_intensity": null, "raman_active": true, "kinetic_energy": "O 88%"}, {"frequency_cm-1": 425, "symmetry": "Au (∥ b)", "relative_intensity": 0, "raman_active": false, "kinetic_energy": "O 87%"}, {"frequency_cm-1": 434, "symmetry": "Bg", "relative_intensity": null, "raman_active": true, "kinetic_energy": "O 89%", "motion": "shifts OH groups"}, {"frequency_cm-1": 450, "symmetry": "Au (∥ b)", "relative_intensity": 2, "raman_active": false, "kinetic_energy": "O 88%", "motion": "shifts OH groups"}, {"frequency_cm-1": 480, "symmetry": "Au (∥ b)", "relative_intensity": 0, "raman_active": false, "kinetic_energy": "O 77%, B 18%"}, {"frequency_cm-1": 483, "symmetry": "Ag", "relative_intensity": null, "raman_active": true, "kinetic_energy": "O 81%"}, {"frequency_cm-1": 502, "symmetry": "Bu (⊥ b)", "relative_intensity": 0, "raman_active": false, "kinetic_energy": "O 82%"}, {"frequency_cm-1": 506, "symmetry": "Bg", "relative_intensity": null, "raman_active": true, "kinetic_energy": "O 85%"}, {"frequency_cm-1": 515, "symmetry": "Au (∥ b)", "relative_intensity": 0, "raman_active": false, "kinetic_energy": "O 85%"}, {"frequency_cm-1": 521, "symmetry": "Ag", "relative_intensity": null, "raman_active": true, "kinetic_energy": "O 84%", "motion": "shifts OH groups"}, {"frequency_cm-1": 531, "symmetry": "Ag", "relative_intensity": null, "raman_active": true, "kinetic_energy": "O 79%, B 18%"}, {"frequency_cm-1": 531, "symmetry": "Bu (⊥ b)", "relative_intensity": 2, "raman_active": false, "kinetic_energy": "O 84%"}, {"frequency_cm-1": 533, "symmetry": "Bg", "relative_intensity": null, "raman_active": true, "kinetic_energy": "O 86%"}, {"frequency_cm-1": 541, "symmetry": "Au (∥ b)", "relative_intensity": 3, "raman_active": false, "kinetic_energy": "O 83%"}, {"frequency_cm-1": 557, "symmetry": "Bg", "relative_intensity": null, "raman_active": true, "kinetic_energy": "O 61%, B 26%"}, {"frequency_cm-1": 568, "symmetry": "Bu (⊥ b)", "relative_intensity": 0, "raman_active": false, "kinetic_energy": "O 81%"}, {"frequency_cm-1": 568, "symmetry": "Bg", "relative_intensity": null, "raman_active": true, "kinetic_energy": "O 77%, B 17%"}, {"frequency_cm-1": 571, "symmetry": "Au (∥ b)", "relative_intensity": 2, "raman_active": false, "kinetic_energy": "O 67%, H 18%, B 16%"}, {"frequency_cm-1": 573, "symmetry": "Ag", "relative_intensity": null, "raman_active": true, "kinetic_energy": "O 87%"}, {"frequency_cm-1": 584, "symmetry": "Bu (⊥ b)", "relative_intensity": 0, "raman_active": false, "kinetic_energy": "O 77%, B 15%"}, {"frequency_cm-1": 585, "symmetry": "Ag", "relative_intensity": null, "raman_active": true, "kinetic_energy": "H 38%, O 38%, B 24%"}, {"frequency_cm-1": 585, "symmetry": "Au (∥ b)", "relative_intensity": 11, "raman_active": false, "kinetic_energy": "O 50%, H 37%"}, {"frequency_cm-1": 602, "symmetry": "Bg", "relative_intensity": null, "raman_active": true, "kinetic_energy": "O 85%"}, {"frequency_cm-1": 602, "symmetry": "Bu (⊥ b)", "relative_intensity": 0, "raman_active": false, "kinetic_energy": "O 78%, B 16%"}, {"frequency_cm-1": 611, "symmetry": "Au (∥ b)", "relative_intensity": 0, "raman_active": false, "kinetic_energy": "O 69%, B 18%", "motion": "shifts OH groups"}, {"frequency_cm-1": 612, "symmetry": "Ag", "relative_intensity": null, "raman_active": true, "kinetic_energy": "O 64%, B 20%, H 16%"}, {"frequency_cm-1": 638, "symmetry": "Bu (⊥ b)", "relative_intensity": 0, "raman_active": false, "kinetic_energy": "H 70%, O 19%", "motion": "turns OH groups"}, {"frequency_cm-1": 641, "symmetry": "Bg", "relative_intensity": null, "raman_active": true, "kinetic_energy": "H 53%, O 28%, B 18%"}, {"frequency_cm-1": 686, "symmetry": "Bg", "relative_intensity": null, "raman_active": true, "kinetic_energy": "O 74%, B 23%"}, {"frequency_cm-1": 691, "symmetry": "Bu (⊥ b)", "relative_intensity": 2, "raman_active": false, "kinetic_energy": "O 72%, B 25%"}, {"frequency_cm-1": 694, "symmetry": "Au (∥ b)", "relative_intensity": 1, "raman_active": false, "kinetic_energy": "O 71%, B 20%"}, {"frequency_cm-1": 695, "symmetry": "Ag", "relative_intensity": null, "raman_active": true, "kinetic_energy": "O 63%, B 25%"}, {"frequency_cm-1": 699, "symmetry": "Bu (⊥ b)", "relative_intensity": 10, "raman_active": false, "kinetic_energy": "B 46%, O 35%, H 19%"}, {"frequency_cm-1": 710, "symmetry": "Bg", "relative_intensity": null, "raman_active": true, "kinetic_energy": "B 35%, O 33%, H 32%"}, {"frequency_cm-1": 719, "symmetry": "Au (∥ b)", "relative_intensity": 0, "raman_active": false, "kinetic_energy": "O 37%, B 34%, H 29%"}, {"frequency_cm-1": 730, "symmetry": "Ag", "relative_intensity": null, "raman_active": true, "kinetic_energy": "O 66%, H 17%, B 16%"}, {"frequency_cm-1": 737, "symmetry": "Bg", "relative_intensity": null, "raman_active": true, "kinetic_energy": "O 73%, B 23%"}, {"frequency_cm-1": 755, "symmetry": "Ag", "relative_intensity": null, "raman_active": true, "kinetic_energy": "O 48%, B 36%, H 17%"}, {"frequency_cm-1": 757, "symmetry": "Bu (⊥ b)", "relative_intensity": 1, "raman_active": false, "kinetic_energy": "O 82%, B 18%"}, {"frequency_cm-1": 760, "symmetry": "Au (∥ b)", "relative_intensity": 2, "raman_active": false, "kinetic_energy": "O 69%, B 23%"}, {"frequency_cm-1": 774, "symmetry": "Bu (⊥ b)", "relative_intensity": 5, "raman_active": false, "kinetic_energy": "O 62%, B 30%"}, {"frequency_cm-1": 777, "symmetry": "Bg", "relative_intensity": null, "raman_active": true, "kinetic_energy": "O 70%, B 24%"}, {"frequency_cm-1": 791, "symmetry": "Ag", "relative_intensity": null, "raman_active": true, "kinetic_energy": "O 54%, B 30%, H 16%"}, {"frequency_cm-1": 799, "symmetry": "Au (∥ b)", "relative_intensity": 1, "raman_active": false, "kinetic_energy": "O 68%, B 28%"}, {"frequency_cm-1": 833, "symmetry": "Ag", "relative_intensity": null, "raman_active": true, "kinetic_energy": "H 71%, O 19%", "motion": "turns OH groups"}, {"frequency_cm-1": 835, "symmetry": "Bg", "relative_intensity": null, "raman_active": true, "kinetic_energy": "H 80%", "motion": "turns OH groups"}, {"frequency_cm-1": 845, "symmetry": "Bu (⊥ b)", "relative_intensity": 5, "raman_active": false, "kinetic_energy": "H 71%, O 20%", "motion": "turns OH groups"}, {"frequency_cm-1": 861, "symmetry": "Au (∥ b)", "relative_intensity": 1, "raman_active": false, "kinetic_energy": "H 70%, B 17%", "motion": "turns OH groups"}, {"frequency_cm-1": 870, "symmetry": "Bu (⊥ b)", "relative_intensity": 23, "raman_active": false, "kinetic_energy": "B 44%, O 37%, H 19%"}, {"frequency_cm-1": 875, "symmetry": "Ag", "relative_intensity": null, "raman_active": true, "kinetic_energy": "B 71%, O 25%", "motion": "stretches B–O"}, {"frequency_cm-1": 877, "symmetry": "Au (∥ b)", "relative_intensity": 96, "raman_active": false, "kinetic_energy": "B 62%, O 24%", "motion": "stretches B–O"}, {"frequency_cm-1": 881, "symmetry": "Bg", "relative_intensity": null, "raman_active": true, "kinetic_energy": "B 55%, O 37%", "motion": "stretches B–O"}, {"frequency_cm-1": 890, "symmetry": "Bu (⊥ b)", "relative_intensity": 18, "raman_active": false, "kinetic_energy": "B 58%, O 35%", "motion": "stretches B–O"}, {"frequency_cm-1": 900, "symmetry": "Ag", "relative_intensity": null, "raman_active": true, "kinetic_energy": "B 47%, O 38%", "motion": "stretches B–O"}, {"frequency_cm-1": 908, "symmetry": "Bg", "relative_intensity": null, "raman_active": true, "kinetic_energy": "O 39%, B 31%, H 30%", "motion": "stretches B–O"}, {"frequency_cm-1": 908, "symmetry": "Au (∥ b)", "relative_intensity": 2, "raman_active": false, "kinetic_energy": "B 44%, O 29%, H 27%", "motion": "stretches B–O"}, {"frequency_cm-1": 914, "symmetry": "Ag", "relative_intensity": null, "raman_active": true, "kinetic_energy": "O 46%, B 35%, H 19%", "motion": "stretches B–O"}, {"frequency_cm-1": 928, "symmetry": "Au (∥ b)", "relative_intensity": 0, "raman_active": false, "kinetic_energy": "B 48%, O 41%", "motion": "stretches B–O"}, {"frequency_cm-1": 940, "symmetry": "Bg", "relative_intensity": null, "raman_active": true, "kinetic_energy": "B 59%, O 38%", "motion": "stretches B–O"}, {"frequency_cm-1": 957, "symmetry": "Bu (⊥ b)", "relative_intensity": 60, "raman_active": false, "kinetic_energy": "B 59%, O 23%, H 18%", "motion": "stretches B–O"}, {"frequency_cm-1": 959, "symmetry": "Au (∥ b)", "relative_intensity": 19, "raman_active": false, "kinetic_energy": "B 48%, O 40%", "motion": "stretches B–O"}, {"frequency_cm-1": 965, "symmetry": "Bu (⊥ b)", "relative_intensity": 26, "raman_active": false, "kinetic_energy": "O 40%, B 39%, H 20%", "motion": "stretches B–O"}, {"frequency_cm-1": 967, "symmetry": "Ag", "relative_intensity": null, "raman_active": true, "kinetic_energy": "B 60%, O 31%", "motion": "stretches B–O"}, {"frequency_cm-1": 977, "symmetry": "Bg", "relative_intensity": null, "raman_active": true, "kinetic_energy": "B 55%, O 29%", "motion": "stretches B–O"}, {"frequency_cm-1": 995, "symmetry": "Ag", "relative_intensity": null, "raman_active": true, "kinetic_energy": "O 43%, B 43%", "motion": "stretches B–O"}, {"frequency_cm-1": 996, "symmetry": "Bu (⊥ b)", "relative_intensity": 4, "raman_active": false, "kinetic_energy": "H 42%, B 33%, O 25%", "motion": "stretches B–O"}, {"frequency_cm-1": 1000, "symmetry": "Au (∥ b)", "relative_intensity": 10, "raman_active": false, "kinetic_energy": "B 42%, H 40%, O 18%", "motion": "stretches B–O"}, {"frequency_cm-1": 1022, "symmetry": "Ag", "relative_intensity": null, "raman_active": true, "kinetic_energy": "H 69%, B 17%", "motion": "turns OH groups"}, {"frequency_cm-1": 1023, "symmetry": "Bg", "relative_intensity": null, "raman_active": true, "kinetic_energy": "H 78%", "motion": "turns OH groups"}, {"frequency_cm-1": 1024, "symmetry": "Bu (⊥ b)", "relative_intensity": 41, "raman_active": false, "kinetic_energy": "B 55%, O 40%", "motion": "stretches B–O"}, {"frequency_cm-1": 1030, "symmetry": "Bg", "relative_intensity": null, "raman_active": true, "kinetic_energy": "B 59%, O 34%", "motion": "stretches B–O"}, {"frequency_cm-1": 1033, "symmetry": "Au (∥ b)", "relative_intensity": 10, "raman_active": false, "kinetic_energy": "H 39%, O 38%, B 23%"}, {"frequency_cm-1": 1041, "symmetry": "Ag", "relative_intensity": null, "raman_active": true, "kinetic_energy": "B 51%, H 25%, O 24%", "motion": "stretches B–O"}, {"frequency_cm-1": 1050, "symmetry": "Au (∥ b)", "relative_intensity": 2, "raman_active": false, "kinetic_energy": "O 39%, B 33%, H 28%", "motion": "stretches B–O"}, {"frequency_cm-1": 1054, "symmetry": "Bg", "relative_intensity": null, "raman_active": true, "kinetic_energy": "B 53%, O 26%, H 20%", "motion": "stretches B–O"}, {"frequency_cm-1": 1055, "symmetry": "Bu (⊥ b)", "relative_intensity": 4, "raman_active": false, "kinetic_energy": "H 66%, O 23%", "motion": "turns OH groups"}, {"frequency_cm-1": 1071, "symmetry": "Ag", "relative_intensity": null, "raman_active": true, "kinetic_energy": "H 39%, O 34%, B 27%", "motion": "stretches B–O"}, {"frequency_cm-1": 1093, "symmetry": "Bu (⊥ b)", "relative_intensity": 10, "raman_active": false, "kinetic_energy": "B 57%, H 28%", "motion": "stretches B–O"}, {"frequency_cm-1": 1111, "symmetry": "Au (∥ b)", "relative_intensity": 0, "raman_active": false, "kinetic_energy": "B 57%, H 23%, O 20%", "motion": "stretches B–O"}, {"frequency_cm-1": 1112, "symmetry": "Bg", "relative_intensity": null, "raman_active": true, "kinetic_energy": "B 42%, H 34%, O 24%", "motion": "stretches B–O"}, {"frequency_cm-1": 1131, "symmetry": "Bg", "relative_intensity": null, "raman_active": true, "kinetic_energy": "O 47%, B 40%", "motion": "stretches B–O"}, {"frequency_cm-1": 1137, "symmetry": "Au (∥ b)", "relative_intensity": 4, "raman_active": false, "kinetic_energy": "H 36%, O 35%, B 29%", "motion": "stretches B–O"}, {"frequency_cm-1": 1157, "symmetry": "Ag", "relative_intensity": null, "raman_active": true, "kinetic_energy": "O 37%, B 36%, H 27%", "motion": "stretches B–O"}, {"frequency_cm-1": 1161, "symmetry": "Bu (⊥ b)", "relative_intensity": 7, "raman_active": false, "kinetic_energy": "B 35%, O 35%, H 30%", "motion": "stretches B–O"}, {"frequency_cm-1": 1251, "symmetry": "Au (∥ b)", "relative_intensity": 8, "raman_active": false, "kinetic_energy": "H 67%, B 20%", "motion": "turns OH groups"}, {"frequency_cm-1": 1257, "symmetry": "Bu (⊥ b)", "relative_intensity": 41, "raman_active": false, "kinetic_energy": "H 69%, B 20%", "motion": "turns OH groups"}, {"frequency_cm-1": 1261, "symmetry": "Bg", "relative_intensity": null, "raman_active": true, "kinetic_energy": "H 75%", "motion": "turns OH groups"}, {"frequency_cm-1": 1289, "symmetry": "Ag", "relative_intensity": null, "raman_active": true, "kinetic_energy": "H 62%, B 25%", "motion": "turns OH groups"}, {"frequency_cm-1": 1306, "symmetry": "Ag", "relative_intensity": null, "raman_active": true, "kinetic_energy": "B 65%, H 18%, O 17%", "motion": "stretches B–O"}, {"frequency_cm-1": 1309, "symmetry": "Au (∥ b)", "relative_intensity": 36, "raman_active": false, "kinetic_energy": "B 63%, O 19%, H 19%", "motion": "stretches B–O"}, {"frequency_cm-1": 1325, "symmetry": "Bu (⊥ b)", "relative_intensity": 31, "raman_active": false, "kinetic_energy": "H 63%, B 23%", "motion": "turns OH groups"}, {"frequency_cm-1": 1344, "symmetry": "Bg", "relative_intensity": null, "raman_active": true, "kinetic_energy": "H 71%, B 21%", "motion": "turns OH groups"}, {"frequency_cm-1": 1356, "symmetry": "Au (∥ b)", "relative_intensity": 4, "raman_active": false, "kinetic_energy": "H 59%, B 28%", "motion": "turns OH groups"}, {"frequency_cm-1": 1361, "symmetry": "Ag", "relative_intensity": null, "raman_active": true, "kinetic_energy": "H 62%, B 23%", "motion": "turns OH groups"}, {"frequency_cm-1": 1386, "symmetry": "Bu (⊥ b)", "relative_intensity": 15, "raman_active": false, "kinetic_energy": "B 69%, O 27%", "motion": "stretches B–O"}, {"frequency_cm-1": 1410, "symmetry": "Ag", "relative_intensity": null, "raman_active": true, "kinetic_energy": "B 62%, O 22%, H 16%", "motion": "stretches B–O"}, {"frequency_cm-1": 1410, "symmetry": "Bg", "relative_intensity": null, "raman_active": true, "kinetic_energy": "B 62%, O 25%", "motion": "stretches B–O"}, {"frequency_cm-1": 1415, "symmetry": "Bu (⊥ b)", "relative_intensity": 44, "raman_active": false, "kinetic_energy": "B 60%, O 23%, H 17%", "motion": "stretches B–O"}, {"frequency_cm-1": 1421, "symmetry": "Au (∥ b)", "relative_intensity": 0, "raman_active": false, "kinetic_energy": "B 66%, O 25%", "motion": "stretches B–O"}, {"frequency_cm-1": 1439, "symmetry": "Bg", "relative_intensity": null, "raman_active": true, "kinetic_energy": "B 63%, O 26%", "motion": "stretches B–O"}, {"frequency_cm-1": 3105, "symmetry": "Au (∥ b)", "relative_intensity": 85, "raman_active": false, "kinetic_energy": "H 93%", "motion": "stretches O–H"}, {"frequency_cm-1": 3112, "symmetry": "Ag", "relative_intensity": null, "raman_active": true, "kinetic_energy": "H 93%", "motion": "stretches O–H"}, {"frequency_cm-1": 3115, "symmetry": "Bg", "relative_intensity": null, "raman_active": true, "kinetic_energy": "H 93%", "motion": "stretches O–H"}, {"frequency_cm-1": 3116, "symmetry": "Bu (⊥ b)", "relative_intensity": 62, "raman_active": false, "kinetic_energy": "H 93%", "motion": "stretches O–H"}, {"frequency_cm-1": 3229, "symmetry": "Ag", "relative_intensity": null, "raman_active": true, "kinetic_energy": "H 94%", "motion": "stretches O–H"}, {"frequency_cm-1": 3232, "symmetry": "Bg", "relative_intensity": null, "raman_active": true, "kinetic_energy": "H 94%", "motion": "stretches O–H"}, {"frequency_cm-1": 3261, "symmetry": "Bu (⊥ b)", "relative_intensity": 100, "raman_active": false, "kinetic_energy": "H 94%", "motion": "stretches O–H"}, {"frequency_cm-1": 3269, "symmetry": "Au (∥ b)", "relative_intensity": 20, "raman_active": false, "kinetic_energy": "H 94%", "motion": "stretches O–H"}, {"frequency_cm-1": 3699, "symmetry": "Ag", "relative_intensity": null, "raman_active": true, "kinetic_energy": "H 94%", "motion": "stretches O–H"}, {"frequency_cm-1": 3699, "symmetry": "Bg", "relative_intensity": null, "raman_active": true, "kinetic_energy": "H 94%", "motion": "stretches O–H"}, {"frequency_cm-1": 3699, "symmetry": "Bu (⊥ b)", "relative_intensity": 31, "raman_active": false, "kinetic_energy": "H 94%", "motion": "stretches O–H"}, {"frequency_cm-1": 3701, "symmetry": "Au (∥ b)", "relative_intensity": 0, "raman_active": false, "kinetic_energy": "H 94%", "motion": "stretches O–H"}]}, "structure": {"cell": {"a": 7.225, "b": 8.113, "c": 8.356, "beta": 98.13}, "sites": [["Ca", "4e", 0.0745, 0.2074, 0.3869], ["H", "4e", 0.1346, 0.6153, 0.4219], ["H", "4e", 0.3134, 0.5487, 0.116], ["H", "4e", 0.3525, 0.0474, 0.9335], ["B", "4e", 0.2208, 0.648, 0.8878], ["B", "4e", 0.3108, 0.039, 0.168], ["B", "4e", 0.4845, 0.1911, 0.7165], ["O", "4e", 0.0765, 0.7218, 0.3832], ["O", "4e", 0.1684, 0.5452, 0.7455], ["O", "4e", 0.2023, 0.5453, 0.0366], ["O", "4e", 0.2445, 0.0552, 0.994], ["O", "4e", 0.3389, 0.2075, 0.2406], ["O", "4e", 0.4028, 0.7234, 0.8965], ["O", "4e", 0.4906, 0.5499, 0.6927]], "relaxed_in": "r²SCAN", "starting_structure": "a measured one from the Crystallography Open Database"}, "ground_state": {"method": "r²SCAN", "program": "dft", "energy_above_hull_meV_per_atom": 0, "magnetic_order": "none"}, "notes_on_the_results": {"notes": ["The second strongest line, at 877 cm⁻¹, is 96% as strong as the strongest, so a small error could make them change places.", "The Born charges, as means over directions and each element's atoms, are 2.40 for Ca, 0.63 for H, 2.25 for B and −1.57 for O. A line's dipole needn't follow from the mean Born charges, since their principal values run from 0.31 to 1.44 for H, from 0.82 to 2.95 for B and from −2.69 to −0.82 for O."]}, "run_times": {"this_property": ["r²SCAN DFPT Γ-point phonons, permittivity and Born charges with their ground state (56 atoms, 24 k-points, further k-points of its own for the field's response): 5.2 min on 16 vCPUs (Intel Xeon)."]}}